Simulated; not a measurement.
{"formula": "NaIrIO6", "space_group": "P312", "property": "Bader charges", "method": {"name": "r²SCAN, with Bader's analysis of the density", "program": "our DFT code", "known_error": "In our tests on over 100 crystals, our DFT code's and VASP's mean charges of an element differed by 0.01 e in the median, and by about 0.3 e at most, in perchlorates, where our DFT code's match a calculation with all the electrons."}, "notes": ["Sites are numbered by element in the order of the structure's list, and are given only where an element's atoms differ by 0.05 e or more.", "A range is over the atoms of one site, which the magnetic order or its distortion makes unlike.", "A Bader charge is not an oxidation state: in a salt it's usually smaller, and in an alloy it also counts how the atoms share the space.", "Our own script averages the atoms' charges, and gives any maximum of the density on a bond between two like atoms of a non-metal or metalloid to those atoms.", "The values leave out spin–orbit coupling.", "The remaining notes are on the crystal's structure and ground state.", "The magnetic orders were compared without spin–orbit coupling, which is strong on Ir, and can change which is lowest.", "r²SCAN can choose the wrong magnetic order, or give one to a crystal that really has none."], "caution": "The crystal's structure or ground state is in some doubt; see the notes after the results.", "structure": {"cell": {"a": 5.201, "c": 5.06}, "sites": [["Na", "1a", 0, 0, 0], ["Ir", "1d", "1/3", "2/3", 0.5], ["I", "1f", "2/3", "1/3", 0.5], ["O", "6l", 0.3718, 0.0081, 0.7088]], "relaxed_in": "r²SCAN", "starting_structure": "a calculated one from the Alexandria database"}, "values": {"mean_charges_e": {"Na": 0.91, "Ir": 1.88, "I": 3.33, "O": -1.02}, "charges_of_unlike_sites_e": {"O": {"from": -1.06, "to": -0.97}}, "mean_basin_volumes_Å3": {"Na": 8.6, "Ir": 12.4, "I": 9.6, "O": 14.6}}, "ground_state": {"method": "r²SCAN", "program": "our DFT code", "energy_above_hull_meV_per_atom": 58, "magnetic_order": "antiferromagnetic", "kind_of_order_is_decided_in_this_method": false}, "notes_on_the_results": {"notes": ["The remaining notes are on the crystal's structure and ground state.", "The magnetic order is undecided, since the lowest states are too close to rank with confidence.", "A distortion to a lower symmetry strains the crystal by up to 1.4% and shifts atoms by up to 0.06 Å, which is averaged out in the structure that is given.", "Without a U, the gap in r²SCAN of a compound with moments on an open d shell can be several times too narrow."]}, "run_times": {"this_property": ["Our DFT code, r²SCAN single point with Bader charges (18 atoms, 180 k-points, spin-polarised): 1.8 min on 16 vCPUs (Intel Xeon)."]}}